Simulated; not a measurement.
{"formula": "Zr5Te4", "space_group": "I4/m", "property": "dilute substitutional solute", "of": {"solute": "Si"}, "method": {"name": "r²SCAN supercell, relaxed in a fixed cell and corrected for its strain", "program": "dft", "known_error": "In pure non-magnetic metals, plain r²SCAN missed 22 measured heats of solution by 0.13 eV on average and up to 0.5, 32 changes of volume by 0.6 Å³ and up to 3.8, with transition metals' the worst, and 18 bindings with a vacancy by 0.07 eV and up to 0.2, and all three heats at saturation were 0.3 to 0.7 eV too high; no compound was checked."}, "notes": ["One atom of Si took the place of one of Te or Zr in a supercell of 54 atoms that repeats every 10.9 Å, and the atoms were relaxed in the fixed cell. Each of three unlike sites was calculated.", "An element's sites are numbered in the order in which the structure lists them.", "The values leave out spin–orbit coupling."], "values": {"replaces": "Te", "heat_of_solution_from_its_element_eV": -0.57, "chemical_potential_of_the_replaced_atom_for_that_heat_from_its_element_eV": -2.06, "heat_of_solution_at_saturation_eV": 1.69, "change_of_volume_Å3_per_solute_atom": -2.4}, "structure": {"cell": {"a": 10.862, "c": 3.882}, "sites": [["Zr", "2a", 0, 0, 0], ["Zr", "8h", 0.3091, 0.3691, 0], ["Te", "8h", 0.0529, 0.2794, 0]], "relaxed_in": "r²SCAN", "starting_structure": "a measured one from the Crystallography Open Database"}, "ground_state": {"method": "r²SCAN", "program": "dft", "energy_above_hull_meV_per_atom": 0, "magnetic_order": "none"}, "notes_on_the_results": {"notes": ["Its heat of solution on Te is −0.57 eV, counted from Si (space group Fd-3m), so dissolving it gives off heat. That is for the growth of the host that favours the solute most, with a chemical potential, counted from the element at 0 K, of −2.06 eV for Te, in equilibrium with solid Zr₂Te from the Materials Project. The heat would be 0.70 eV on Zr1 and 2.30 eV on Zr2, in the growth that favours each. So those differences needn't be site preferences. The Si prefers the site of Te to that of Zr1 by 1.52 eV where the host is grown poorest in Te, and the site of Te to that of Zr1 by 0.95 eV where it is poorest in Zr. At saturation the heat on Te is 1.69 eV, with chemical potentials, counted from the elements at 0 K, of −1.94 eV for Si and −1.74 eV for Te, in equilibrium with solid ZrTe from the Materials Project and solid Zr₅Si₂Te (structure by analogy). That heat depends on how stable solid Zr₅Si₂Te really is, for which only a predicted structure was used. The higher the heat at saturation, the less dissolves.", "With the Si on Te, relaxing moves the nearest atoms: 6 Zr by between 0.15 Å inwards and 0.05 Å outwards. The Si ends 0.35 Å off the site, and as nearest neighbours has 6 Zr at 2.68 to 2.89 Å. By the cell's stress and the host's bulk modulus, each atom of Si would shrink the crystal by 2.4 Å³, or 10% of a mean atom's volume. This state has no moments, and no run started with one on the solute.", "On Zr1 the Si would change the volume by −7.4 Å³, and has 8 Zr at 2.93 Å and 4 Te at 3.43 Å. On Zr2 it would change the volume by −1.4 Å³, ends 0.65 Å off the site, and has 2 Te at 2.73 Å and 5 Zr at 2.92 to 3.19 Å.", "No site between the atoms was calculated. Each cell was relaxed again after the Si had been pushed 0.3 Å off its place, so that no symmetry could hold it. That gained no more than 0.02 eV. A lower form may still have been missed. Zero-point motion and the entropy of vibrations are left out."]}, "run_times": {"this_property": ["Choice of a supercell: 2 s on 16 vCPUs (AMD EPYC).", "r²SCAN single point (9 atoms, 648 k-points): 60 s on 4 vCPUs (AMD EPYC 7R43).", "r²SCAN single point, 8 runs: from 9 s (9 atoms, 648 k-points) to 3.2 min (54 atoms, 108 k-points) on 16 vCPUs (AMD EPYC), summing to 13 min.", "r²SCAN relaxation in a fixed cell, 9 runs (54 atoms, 3×3×3 k-mesh): from 24 s (7 steps) to 3.6 min (10 steps) on 16 vCPUs (AMD EPYC), summing to 15 min.", "Together these used 7.5 vCPU-hours.", "Its runs, timed or not, include those on the perfect crystal, but not any shared ones behind its elements' energies and its competing phases."]}}